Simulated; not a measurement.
{"formula": "Na2BaOS", "space_group": "Cmcm", "property": "spin–orbit splittings at the band edges", "method": {"name": "r²SCAN with spin–orbit coupling", "program": "dft", "known_error": "In our tests on 11 semiconductors with no atom heavier than tellurium, r²SCAN's split-off energies were typically 5% under the measured ones (in Carrier and Wei, arXiv:cond-mat/0403409), while its gaps are usually too narrow, and its spin splittings have had only one test against measurement (Sakano et al., arXiv:1205.3005)."}, "notes": ["The bands, and so the gap, were made self-consistent with spin–orbit coupling, with no atom moved.", "The crystal has an inversion, which with time reversal keeps every level twofold, so no band's spins are split.", "The remaining notes are on the crystal's structure and ground state.", "The gap in r²SCAN is typically 20 to 30% too narrow, by our tests."], "structure": {"cell": {"a": 3.973, "b": 13.227, "c": 7.89}, "sites": [["Na", "8f", 0, 0.1652, 0.0572], ["Ba", "4c", 0, 0.4622, 0.25], ["O", "4a", 0, 0, 0], ["S", "4c", 0, 0.743, 0.25]], "relaxed_in": "r²SCAN", "starting_structure": "a calculated one from the Alexandria database"}, "values": {"r²SCAN_gap_without_the_coupling_eV": 3.16, "r²SCAN_gap_with_the_coupling_eV": 3.16, "valence_top_at": "Γ", "conduction_bottom_at": "Γ", "valence_spin_splitting_meV": 0, "valence_spin_splitting_coefficient_α_eV_Å": 0, "conduction_spin_splitting_meV": 0, "conduction_spin_splitting_coefficient_α_eV_Å": 0}, "ground_state": {"method": "r²SCAN", "program": "dft", "energy_above_hull_meV_per_atom": 57, "magnetic_order": "none"}, "notes_on_the_results": {"notes": ["Without the coupling, neither edge is a threefold level that lies clear of the other bands, so no split-off energy is given."]}, "run_times": {"this_property": ["r²SCAN+SOC single point with band energies (10 atoms, 48 k-points, with a search for the band edges over many further k-points): 14 s on 16 vCPUs (Intel Xeon)."]}}